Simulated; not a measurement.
{"formula": "Cs2NbCl4F2", "space_group": "I4/mmm", "property": "relaxed structure and formation energy", "method": {"name": "r²SCAN+rVV10", "program": "dft"}, "notes": ["A learned potential took the relaxation's first steps, and DFT finished it. No distortion of lower symmetry was looked for, except any that an order of spins or orbitals brings, so the crystal may be unstable against one.", "The hull is built from a list of measured and predicted phases of these elements, in the same method. Most of those were relaxed by a learned potential and then loosely by DFT, which in a few left the potential's cell as it was.", "In our tests the cohesive energies of 22 transition metals missed by 0.4 eV per atom on average, and a compound carries its elements' errors in proportion.", "The formation energy is relative to bcc Cs, bcc Nb, Cl₂ molecules and F₂ molecules.", "Our list of phases has no other structure of this formula, so none was compared.", "Its gap is called direct or indirect in the zone of the magnetic cell, which is twice as large as the crystal's primitive cell and folds its bands.", "Without a U, the gap in r²SCAN+rVV10 of a compound with moments on an open d shell can be several times too narrow.", "r²SCAN+rVV10 can choose the wrong magnetic order, or give one to a crystal that really has none."], "values": {"formation_energy_eV_per_atom": -2.491, "energy_above_hull_meV_per_atom": 0, "cohesive_energy_eV_per_atom": 4.2, "band_gap_eV": 1.29, "gap_is_direct": true, "least_direct_gap_eV": 1.29, "density_g_per_cm3": 3.5, "volume_Å3_per_atom": 28.38, "magnetic_order": "antiferromagnetic", "kind_of_order_is_decided_in_this_method": true, "net_moment_μB_per_formula_unit": 0.0, "dimensions_of_bonding": 3, "is_polar": false, "nearest_neighbours_Å": {"Nb–F": 1.91, "Nb–Cl": 2.46, "Cs–Cl": 3.53}, "neighbours": {"Cs": "8 Cl at 3.53 Å and 4 F at 3.66 Å [CsCl₈F₄ cuboctahedron]", "Nb": "2 F at 1.91 Å (180° apart) and 4 Cl at 2.46 Å [NbF₂Cl₄ octahedron]", "Cl": "1 Nb at 2.46 Å and 4 Cs at 3.53 Å", "F": "1 Nb at 1.91 Å and 4 Cs at 3.66 Å"}, "lowest_mixture_of_other_formulas": [{"formula": "Cs2NbCl6", "space_group": "I4/mmm", "share_of_atoms": 0.333, "formation_energy_eV_per_atom": -2.057, "structure_is_by_analogy": true}, {"formula": "CsNbF6", "space_group": "R-3", "share_of_atoms": 0.296, "formation_energy_eV_per_atom": -3.455, "structure_is_from": "the Materials Project"}, {"formula": "Cs3Nb2Cl9", "space_group": "P6_3/mmc", "share_of_atoms": 0.259, "formation_energy_eV_per_atom": -2.012, "structure_is_by_analogy": true}, {"formula": "CsCl", "space_group": "Pm-3m", "share_of_atoms": 0.111, "formation_energy_eV_per_atom": -2.341, "structure_is_from": "the Materials Project"}], "energy_above_that_mixture_meV_per_atom": -1}, "structure": {"cell": {"a": 7.246, "c": 9.728}, "sites": [["Cs", "4d", 0, 0.5, 0.25], ["Nb", "2a", 0, 0, 0], ["Cl", "8h", 0.2401, 0.2401, 0], ["F", "4e", 0, 0, 0.1961]], "relaxed_in": "r²SCAN+rVV10", "before_relaxation": {"source": "a calculated one from the Alexandria database", "space_group": "I4/mmm", "cell": {"a": 7.58, "c": 9.981}, "sites": [["Cs", "4d", 0, 0.5, 0.25], ["Nb", "2a", 0, 0, 0], ["Cl", "8h", 0.2312, 0.2312, 0], ["F", "4e", 0, 0, 0.1947]]}}, "notes_on_the_results": {"on_the_method": {"known_error": "On compounds with a large volume per atom in our tests, it missed measured formation enthalpies by 0.06 eV per atom and volumes by 1.7% on average. Its competing phases and elements may have used any of our builds. Put on one zero, their energies agreed within 0.13 meV per atom in nine of ten, but about one magnetic run in fifty ended in another state."}}, "run_times": {"relaxation_and_ground_state": ["The learned potential PET-MAD, first guess at the structure, which DFT may not use (9 atoms): 11 s on 4 vCPUs (Intel Xeon).", "r²SCAN+rVV10 single point, 6 runs: from 4 s (9 atoms, 75 k-points, light settings) to 14 s (18 atoms, 32 k-points, spin-polarised, light settings) on 4 vCPUs, summing to 54 s.", "r²SCAN+rVV10 single point, 3 runs (18 atoms, spin-polarised): from 7 s (32 k-points, light settings) to 14 s (72 k-points) on 16 vCPUs (Intel Xeon), summing to 30 s.", "r²SCAN+rVV10 relaxation (9 atoms, 45 k-points, spin-polarised, 7 steps): 11 s on 16 vCPUs (Intel Xeon).", "r²SCAN+rVV10 single point with band energies, 2 runs (18 atoms, 72 k-points, spin-polarised): 17 s (bands at 13 k-points) and 22 s (bands at 43 k-points) on 16 vCPUs (Intel Xeon).", "Together these used 26 vCPU-minutes."]}}